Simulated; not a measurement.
{"formula": "BaN2", "space_group": "C2/c", "property": "vacancy", "of": {"defect": "Ba vacancy", "charge": 0}, "method": {"name": "r²SCAN supercell, relaxed in a fixed cell", "program": "dft", "known_error": "In 25 pure metals the vacancy's energy was 0.3 eV from the measured one on average and up to 1.1 eV off; no alloy or metallic compound was checked, and of magnetic compounds only two oxides, whose O vacancies were 0.3 and 0.9 eV too high."}, "notes": ["It is in an antiferromagnetic supercell of 60 atoms that repeats every 9.8 Å.", "In the compound the chemical potential of Ba is at most its element's, and wherever it is lower, the vacancy costs less by as much.", "The remaining notes are on the crystal's structure and ground state.", "r²SCAN makes azides too stable beside N₂. So an azide can seem stable though the real one would release energy by giving off N₂."], "caution": "The crystal's structure or ground state is in some doubt; see the notes after the results.", "structure": {"cell": {"a": 7.162, "b": 4.406, "c": 7.324, "beta": 105.28}, "sites": [["Ba", "4e", 0, 0.1989, 0.25], ["N", "8f", 0.2033, 0.3552, 0.9546]], "relaxed_in": "r²SCAN", "starting_structure": "a measured one from the Crystallography Open Database"}, "values": {"formation_energy_with_its_atom_put_in_its_element_eV": 3.28, "the_same_with_no_atom_moved_eV": 3.51, "element_as": "bcc Ba (space group Im-3m)", "change_of_net_moment_muB": 0.3}, "ground_state": {"method": "r²SCAN", "program": "dft", "energy_above_hull_meV_per_atom": 0, "magnetic_order": "antiferromagnetic"}, "notes_on_the_results": {"notes": ["Relaxing moves the nearest atoms: 10 N by 0.01 to 0.12 Å outwards.", "The vacancy is set against the supercell relaxed without it, which lies 0.10 eV under the undistorted crystal. A learned potential (PET-OMat) gave DFT its first guess, and found no other low minimum by pushing the atoms around this vacancy.", "The remaining notes are on the crystal's structure and ground state.", "An estimate puts this formula's other structure higher. It rests on a stored DFT result in the DFT code's r²SCAN.", "Only some starts reach its moments, and DFT often gives such a metal moments that the real one lacks, so this one's may not be real.", "In its magnetic order, a distortion strains the crystal by up to 0.3%, which is averaged out in the structure that is given."]}, "run_times": {"this_property": ["The learned potential PET-OMat, relaxations of a supercell with a vacancy (59 atoms, 1 defect position): 77 s on 16 vCPUs (AMD EPYC).", "r²SCAN relaxation in a fixed cell, 2 runs (18 k-points, spin-polarised, 6 steps): 1.9 min (59 atoms) and 2.5 min (60 atoms) on 16 vCPUs (AMD EPYC).", "r²SCAN single point, 5 runs (spin-polarised): from 10 s (12 atoms, 90 k-points) to 7.7 min (60 atoms, 144 k-points) on 16 vCPUs (AMD EPYC), summing to 17 min.", "Together these used 6.1 vCPU-hours.", "Its runs, timed or not, include those on the perfect crystal, but not any shared ones behind its element's energy."]}}